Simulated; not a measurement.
{"formula": "BaZnAsF", "space_group": "P4/nmm", "property": "quasiparticle band gap", "method": {"name": "G₀W₀ from r²SCAN with the DFT code's correction for the incomplete basis and the self-energy's off-diagonal terms, without phonons or spin–orbit coupling, but for the values that name the coupling", "program": "The DFT code, with the basis correction and the off-diagonal terms from", "known_error": "In our tests on 8 compounds of Zn, G₀W₀ from r²SCAN with the basis correction and the self-energy's diagonal alone missed 4 measured band gaps by 0.3 eV on average (by 11% in the median) and by 0.6 at worst, and was too wide in 3 and too narrow in 1. It lay from 0.13 eV below to 1.20 eV above the 4 measured optical gaps, which excitons can lower, and differed from them by 18% in the median. Spin–orbit coupling was included in those tests. This record also has the off-diagonal terms, which usually narrow the gaps of Zn's oxides. With them and with spin–orbit coupling, in 3 compounds of Zn, G₀W₀ from r²SCAN missed 3 measured band gaps by 0.2 eV on average (by 9% in the median) and by 0.3 at worst, and was too wide in 2 and too narrow in 1."}, "notes": ["For the gap with spin–orbit coupling, each band edge is moved as the coupling moves it in r²SCAN.", "Excitons absorb light below this gap: in our calculations on halides by 0.1 eV in a network with a narrow gap, as in PbI₂, and by 0.5 to 2.3 eV where the gap is wide or the complexes are separate, as in NaCl, LiF and Cs₂TiBr₆."], "caution": "Some of these results are doubtful; see the notes after them.", "structure": {"origin_choice": 2, "cell": {"a": 4.234, "c": 9.566}, "sites": [["Ba", "2c", 0.25, 0.25, 0.3366], ["Zn", "2a", 0.75, 0.25, 0], ["As", "2c", 0.25, 0.25, 0.8455], ["F", "2b", 0.75, 0.25, 0.5]], "relaxed_in": "r²SCAN", "starting_structure": "a calculated one from the Materials Project"}, "values": {"band_gap_eV": 1.33, "gap_type": "direct, or nearly so", "valence_top_at": "Γ", "conduction_bottom_at": "Γ", "least_direct_gap_eV": 1.33, "numerical_error_eV": 0.25, "quasiparticle_weight_at_valence_top": 0.78, "quasiparticle_weight_at_conduction_bottom": 0.8, "gap_between_the_same_states_in_r²SCAN_eV": 0.59, "gap_between_the_same_states_with_bare_exchange_eV": 5.9, "band_gap_with_spin_orbit_eV": 1.23, "least_direct_gap_with_spin_orbit_eV": 1.23}, "ground_state": {"method": "r²SCAN", "program": "dft", "energy_above_hull_meV_per_atom": 0, "band_gap_eV": 0.59, "magnetic_order": "none"}, "notes_on_the_results": {"notes": ["Other k-points, in another valley or along a flat band, lie so near an edge in energy that whether the gap is direct is too close to tell. Taken at face value, the valence band is 0.01 eV lower at Z than at Γ.", "On 75 k-points, with the screening and the empty bands cut off at 100 eV, G₀W₀'s gap is an unconverged 1.23 eV between the two states that form the edges with the basis correction, but before the bands mix. Extrapolating the mesh, from 50 and 75 points, changes that by +0.02 eV. The DFT code's own correction for the incomplete basis, taken from two further runs on that finer mesh, one without it and one with it and with the program's own choice of bands and screening cutoff, changes it by +0.11 eV. The self-energy's off-diagonal terms, which let the bands mix, are from one more run on that mesh, and change the gap by −0.02 eV. The numerical error is about ±0.25 eV, mostly from the basis. The basis's share of that error isn't measured for this crystal, but is taken as 40% of the correction, and at least 0.25 eV. That of the mixing isn't estimated, and is left out.", "Where r²SCAN mixes Zn's filled 3d levels into the valence top, the off-diagonal terms can undo part of that and raise the top, though no second code has checked by how much.", "The weights Z, the gaps between the same states and any remark on the bands' order are for the states before they mix.", "The compact d levels of Zn converge very slowly with the basis in GW, so where they form a band edge, the gap rests on the DFT code's correction for that basis, and may be off by a few tenths of an eV. Its accuracy isn't established for Zn, where the error may be larger.", "The quasiparticle equation is linearised, but for the off-diagonal terms' effect, which is the difference between its roots with and without them. The weights Z are from the runs without the basis correction.", "The DFT code gives the quasiparticle levels and their correction for the basis, and our own scripts extrapolate them in k-points and interpolate them onto a denser mesh of k-points."]}, "run_times": {"this_property": ["G₀W₀@r²SCAN quasiparticle energies with their ground state (8 atoms, 50 k-points, 433 bands, 100 eV screening cutoff): 37 s on 4 vCPUs (AMD EPYC).", "G₀W₀@r²SCAN quasiparticle energies with their ground state (8 atoms, 75 k-points, 433 bands, 100 eV screening cutoff): 10 s on 16 vCPUs (AMD EPYC).", "r²SCAN single point with band energies (8 atoms, 128 k-points, bands at 16 k-points): 11 s on 4 vCPUs (AMD EPYC).", "G₀W₀@r²SCAN quasiparticle energies without the basis correction, with their ground state (8 atoms, 75 k-points, 433 bands, 100 eV screening cutoff): 2.3 min on 4 vCPUs (Intel Xeon).", "G₀W₀@r²SCAN quasiparticle energies with the basis correction, with their ground state (8 atoms, 75 k-points, 268 bands, 100 eV screening cutoff): 2.2 min on 4 vCPUs (Intel Xeon).", "G₀W₀@r²SCAN quasiparticle energies with the basis correction and off-diagonal terms, with their ground state (8 atoms, 75 k-points, 268 bands, 100 eV screening cutoff): 62 s on 4 vCPUs (Intel Xeon).", "r²SCAN+SOC single point with band energies (8 atoms, 100 k-points, with a search for the band edges over many further k-points): 10 s on 16 vCPUs (AMD EPYC).", "Together these used 31 vCPU-minutes."]}}